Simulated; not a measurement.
{"formula": "KLiYCl5", "space_group": "C2/c", "property": "spin–orbit splittings at the band edges", "method": {"name": "r²SCAN with spin–orbit coupling", "program": "dft", "known_error": "In our tests on 11 semiconductors with no atom heavier than tellurium, r²SCAN's split-off energies were typically 5% under the measured ones (in Carrier and Wei, arXiv:cond-mat/0403409), while its gaps are usually too narrow, and its spin splittings have had only one test against measurement (Sakano et al., arXiv:1205.3005)."}, "notes": ["The bands, and so the gap, were made self-consistent with spin–orbit coupling, with no atom moved.", "The crystal has an inversion, which with time reversal keeps every level twofold, so no band's spins are split.", "Coordinates of k are in the reciprocal axes of the conventional cell.", "The remaining notes are on the crystal's structure and ground state.", "The gap of a halide in r²SCAN+rVV10 is typically 25 to 35% too narrow, by our tests."], "structure": {"cell": {"a": 8.474, "b": 11.75, "c": 9.637, "beta": 111.37}, "sites": [["K", "4e", 0, 0.3573, 0.25], ["Li", "4e", 0, 0.687, 0.25], ["Y", "4a", 0, 0, 0], ["Cl", "4e", 0, 0.0918, 0.25], ["Cl", "8f", 0.1201, 0.198, 0.6177], ["Cl", "8f", 0.1863, 0.4313, 0.9414]], "relaxed_in": "r²SCAN+rVV10", "starting_structure": "a calculated one from the Alexandria database"}, "values": {"r²SCAN_gap_without_the_coupling_eV": 5.36, "r²SCAN_gap_with_the_coupling_eV": 5.35, "valence_top_at": "near k = (0, 0.17, 0)", "conduction_bottom_at": "Γ", "valence_spin_splitting_meV": 0, "valence_spin_splitting_coefficient_α_eV_Å": 0, "conduction_spin_splitting_meV": 0, "conduction_spin_splitting_coefficient_α_eV_Å": 0}, "ground_state": {"method": "r²SCAN+rVV10", "program": "dft", "energy_above_hull_meV_per_atom": 38, "magnetic_order": "none"}, "notes_on_the_results": {"notes": ["Without the coupling, neither edge is a threefold level that lies clear of the other bands, so no split-off energy is given."]}, "run_times": {"this_property": ["r²SCAN single point (16 atoms, 24 k-points): 6 s on 4 vCPUs (AMD EPYC).", "r²SCAN single point (16 atoms, 100 k-points): 6 s on 16 vCPUs (AMD EPYC).", "r²SCAN single point with band energies (16 atoms, 24 k-points, bands at 55 k-points): 5 s on 16 vCPUs (AMD EPYC).", "r²SCAN single point with band energies (16 atoms, 24 k-points, bands at 5 k-points): 17 s on 4 vCPUs (Intel Xeon).", "r²SCAN+SOC single point with band energies (16 atoms, 24 k-points, with a search for the band edges over many further k-points): 13 s on 16 vCPUs (AMD EPYC).", "Together these used 7.9 vCPU-minutes."]}}